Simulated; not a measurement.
{"material": "amorphous Sb₉Te₅₄Se₃₇", "family": "infrared chalcogenide glasses", "design": {"base": "Te", "second": "Se", "second_percent": 37, "third": "Sb", "third_percent": 9, "fourth": null, "fourth_percent": 0}, "nominal_atomic_percent": {"Sb": 9.0, "Se": 37.0, "Te": 54.0}, "method": "One cell of this glass. A learned potential (a NEP) made a melt of about 99 atoms at 1400 K. The DFT code then cooled it on r²SCAN+rVV10's own forces, from 1200 to 300 K at 14 K/ps under 0.3 GPa, at Γ, with large-core PAW datasets, a cutoff of 300 eV, a smearing of 0.15 eV, steps of 10 fs and a loose convergence of the electrons. It then relaxed the atoms and the volume at 0 K, with its usual datasets. One cell's values scatter about the glass's. The load was chosen to bring six trial glasses near their measured densities when a learned potential cooled them. So fast a quench leaves more disorder than a real glass has, and the composition may really crystallise or unmix. The DFT code calculated the cells in r²SCAN+rVV10 at Γ, without spin. A cell counts as relaxed if no force is over 0.15 eV/Å. A learned potential proposes how the ions follow a strain or a field, and directions in which it slides are pinned. That can leave one cell's modulus a fifth too high. The moduli are Voigt's averages, an upper bound. Neighbours are counted within 0.4 Å of the sum of their covalent radii but not across four-membered rings, and their means are over the atoms. The mean bond length averages each kind of bond's median. The formation energy is from the elements' crystals, in the same build and at the same cutoff but on their own k-meshes, with no correction. The electrons' responses are plain r²SCAN's. ε∞ and the Born charges are by perturbation theory, on a shifted 2×2×2 mesh. The spectrum is the DFT code's, of independent electrons on a 2×2×2 mesh, with the empty bands raised by HSE06's shift. Tauc's line is fitted where α is 100,000 to 400,000 per cm. The index is at 1550 nm, from that spectrum alone. The index leaves out the defects' absorption, below the Tauc gap or under 0.25 eV in r²SCAN. From that cut up to the foot of the range of Tauc's fit, or to 0.2 eV above the cut if that is higher, ε₂ is capped by a curve of Tauc's form, (1 − cut/E)², which is scaled to meet the spectrum there, so that ε₂ falls to zero with no step. That shape is a choice. The cut, and the share of ε₂ that the cap keeps, are the whole glass's. A nearly gapless cell's index can be a fifth from the others'. The gap between a cell's HSE06 levels is left out where its gap at Γ in r²SCAN+rVV10 is under 0.25 eV, as such a cell may have a lower state with spin.", "check_against_measurements": "None of these values has been checked against measurements.", "atoms_in_the_cell": {"Sb": 10, "Se": 37, "Te": 54}, "density_g_per_cm3": 5.401, "youngs_modulus_gpa": null, "mean_coordination": 2.198, "mean_bond_length_angstrom": 2.689, "formation_energy_ev_per_atom": 0.043, "refractive_index": 4.035, "tauc_gap_ev": 0.807, "bulk_modulus_gpa": null, "shear_modulus_gpa": null, "hse06_gap_between_levels_at_gamma_ev": null, "failures": ["It gave no response to a field. Its gap in r²SCAN is under 0.25 eV, at Γ or on a 2×2×2 mesh, which is too narrow for a response to a field."], "structure_relaxed_by_dft": {"cubic_cell_side_angstrom": 15.024, "positions_angstrom": {"Sb": [[0.398, 1.513, 10.355], [4.027, 2.426, 8.733], [3.726, 11.665, 11.848], [10.68, 12.064, 3.107], [1.148, 5.252, 7.573], [8.987, 6.167, 7.989], [7.994, 1.7, 11.267], [6.54, 5.533, 11.101], [0.508, 10.164, 1.561], [8.544, 8.577, 0.406]], "Se": [[14.365, 3.49, 1.933], [4.323, 11.454, 1.339], [13.349, 14.891, 9.775], [3.794, 5.282, 7.545], [12.195, 5.338, 4.502], [12.403, 0.36, 1.541], [8.498, 3.503, 13.063], [1.254, 9.93, 14.08], [1.148, 4.537, 5.094], [3.897, 5.733, 10.887], [13.922, 6.397, 0.689], [5.441, 4.65, 1.668], [6.848, 3.125, 9.391], [13.858, 1.686, 13.486], [8.463, 12.019, 4.46], [5.807, 0.752, 12.379], [10.424, 13.558, 11.811], [6.479, 0.025, 2.761], [9.468, 9.318, 2.651], [6.681, 6.827, 8.816], [14.079, 13.99, 5.935], [6.574, 8.0, 12.309], [6.285, 11.176, 7.414], [13.773, 12.149, 1.196], [1.384, 1.902, 7.983], [3.567, 9.35, 4.504], [10.435, 7.085, 14.247], [0.347, 1.859, 3.284], [8.407, 5.748, 1.896], [0.825, 7.225, 10.166], [0.596, 7.875, 7.034], [13.964, 3.747, 10.204], [14.598, 14.875, 2.19], [11.781, 11.061, 5.363], [9.2, 8.529, 6.779], [2.297, 0.481, 13.747], [8.496, 6.879, 3.989]], "Te": [[5.597, 10.324, 3.295], [3.743, 1.053, 0.721], [14.885, 8.251, 4.58], [1.998, 12.899, 14.049], [5.892, 6.382, 14.434], [12.704, 2.036, 6.494], [14.355, 11.377, 5.235], [2.545, 13.424, 9.853], [2.133, 14.852, 5.793], [6.008, 2.328, 14.489], [11.002, 5.682, 1.276], [9.142, 9.18, 11.112], [6.054, 12.647, 13.144], [12.145, 7.85, 4.91], [10.061, 2.031, 7.261], [6.747, 9.012, 6.136], [4.954, 14.708, 9.438], [5.438, 10.257, 9.667], [14.233, 13.017, 8.31], [2.519, 7.235, 1.445], [9.019, 2.74, 4.779], [14.144, 9.124, 12.847], [0.387, 3.368, 14.616], [10.957, 14.929, 3.661], [11.551, 3.107, 10.537], [14.888, 6.42, 13.201], [1.209, 9.777, 10.281], [10.138, 6.637, 10.788], [8.656, 12.708, 0.508], [13.163, 8.763, 1.188], [8.062, 1.387, 1.405], [11.462, 2.786, 13.328], [9.751, 10.753, 13.928], [5.128, 2.058, 3.875], [12.474, 9.037, 8.377], [12.975, 12.182, 13.8], [3.149, 6.612, 13.807], [13.153, 7.108, 10.237], [10.147, 12.664, 8.037], [2.908, 4.546, 1.936], [8.422, 13.1, 10.17], [8.842, 14.077, 5.976], [2.71, 13.284, 3.543], [3.13, 9.255, 8.29], [2.737, 11.489, 5.727], [12.986, 4.737, 6.911], [9.607, 14.835, 13.878], [3.149, 3.341, 11.42], [0.039, 13.346, 12.116], [5.365, 10.204, 14.319], [4.88, 0.512, 6.184], [3.7, 4.846, 4.911], [7.469, 4.936, 5.442], [11.561, 10.66, 10.394]]}}, "notes_on_the_results": {"why_null": "Values of hse06_gap_between_levels_at_gamma_ev that aren't known to be sound are left out. Values of youngs_modulus_gpa, bulk_modulus_gpa and shear_modulus_gpa that aren't known to be sound are left out."}, "run_times": ["melt and quench on a learned NEP in LAMMPS, and an anneal on PET-MAD-S 1.6, of which only 4 hot melts are used here, 6 runs (96 to 102 atoms): 978 to 1,250 s each on 4 vCPUs (AMD EPYC, Intel Xeon).", "r²SCAN+rVV10 dynamics in the DFT code, for one of a quench's four stages, 16 runs (96 to 102 atoms): 193 to 293 s each on one H100.", "r²SCAN+rVV10 relaxation, 4 runs (96 to 102 atoms): 129 to 900 s each on 8 vCPUs (AMD EPYC, Intel Xeon).", "r²SCAN optical spectrum and HSE06 levels in the DFT code, 4 runs (96 to 102 atoms): 143 to 382 s each on 16 vCPUs (AMD EPYC, Intel Xeon).", "r²SCAN+rVV10 elastic constants in the DFT code, with the ions' moves proposed by the learned potential PET-MAD-S 1.6, 4 runs (96 to 102 atoms): 275 to 472 s each on 16 vCPUs (AMD EPYC, Intel Xeon).", "r²SCAN response to a field in the DFT code, 2 runs (96 to 102 atoms): 33 to 35 s each on one H100.", "r²SCAN+rVV10 force constants in the DFT code, along moves proposed by the learned potential PET-MAD-S 1.6, 2 runs (96 to 102 atoms): 151 to 326 s each on 16 vCPUs (Intel Xeon)."]}